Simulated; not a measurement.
{"formula": "YRu3Si2", "space_group": "P6/mmm", "property": "Raman spectrum", "method": {"name": "harmonic modes at Γ, from force constants by displacements in r²SCAN", "program": "The DFT code, with our own scripts for the modes and their symmetries", "known_error": "In our tests on 8 metals, half of 23 measured Raman lines were met within 2.1%, but three were 13 to 15% off."}, "notes": ["Only a few kinds of bond are examined in naming a mode's motion, so it may also stretch others.", "The lines' areas aren't calculated.", "Scattering by magnons is left out.", "The k-points can move a metal's low modes far: in our tests a denser mesh raised one by half in one metal, and made a large imaginary one real in another."], "caution": "Some of these results are doubtful; see the notes after them.", "structure": {"cell": {"a": 5.52, "c": 3.63}, "sites": [["Y", "1a", 0, 0, 0], ["Ru", "3g", 0.5, 0, 0.5], ["Si", "2c", "1/3", "2/3", 0]], "relaxed_in": "r²SCAN", "starting_structure": "a calculated one from the Materials Project"}, "values": {"lines_allowed_by_symmetry": 1, "strongest_line_cm-1": 302, "strongest_line_percent_of_area": null, "strongest_line_efficiency_1e-9_per_cm_per_sr": null, "total_efficiency_1e-9_per_cm_per_sr": null, "lines": [{"frequency_cm-1": 302, "symmetry": "E2g", "kinetic_energy_and_motion": "Si 100%; stretches Ru–Si"}], "optical_modes_by_where_symmetry_allows_them": {"Raman": "E2g", "infrared": "2A2u + 3E1u", "neither Raman nor infrared": "B1g + B1u + B2u + E2u"}}, "ground_state": {"method": "r²SCAN", "program": "dft", "energy_above_hull_meV_per_atom": 113, "magnetic_order": "ferromagnetic", "kind_of_order_is_decided_in_this_method": false}, "notes_on_the_results": {"notes": ["In r²SCAN the crystal has no gap, so any laser would be in resonance.", "Its harmonic spectrum, by frozen waves, has a mode of 113i cm⁻¹ at A, so the crystal may distort at 0 K, and all of this is for the undistorted structure. r²SCAN can invent an imaginary mode in a magnetic metal: in our test it gave a stable ferromagnet (hcp Co) a large one, in two programs.", "The remaining notes are on the crystal's structure and ground state.", "The magnetic order is undecided, since the lowest states are too close to rank with confidence. DFT often gives a metal weak moments that the real one lacks, so this one's may not be real.", "The ground state leaves out spin–orbit coupling, which is strong on Ru, and can change or remove the moments, and with them the order and any gap."]}, "run_times": {"this_property": ["r²SCAN finite-difference Γ-point phonons with their ground state (6 atoms, 1,134 k-points, spin-polarised): 2.9 min on 16 vCPUs (Intel Xeon)."]}}